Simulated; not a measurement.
{"formula": "Fe3Rh4Al", "space_group": "Pmmm", "property": "plasma frequency and Fermi velocity", "method": {"name": "r²SCAN", "program": "The DFT code and BoltzTraP2 26.3.1", "known_error": "In our tests on 28 metals, its plasma frequencies missed the measured ones by 13% in the median and were mostly too high, most of all in the magnets Fe and FeSn, at 1.7 and 2.6 times the measured."}, "notes": ["BoltzTraP2 interpolated the bands from 336 irreducible k-points. The sums over the Fermi surface are at 300 K, without spin–orbit coupling. The plasma frequency is Drude's, unscreened. All electrons are taken to have one mean free path λ, which isn't calculated. Correlations that make electrons heavier are left out.", "These are the figures of the magnetic order that is given, and can change much with that order.", "The remaining notes are on the crystal's structure and ground state.", "r²SCAN puts the magnetic metals Cr, Fe and Co too low in energy beside many of their compounds, so one that has been made can seem unstable, most of all where that element is among its competing phases.", "r²SCAN can give a metal moments that are too large, or that the real one lacks, and can choose the wrong order."], "caution": "The crystal's structure or ground state is in some doubt; see the notes after the results.", "values": {"plasma_frequency_eV": 4.37, "rms_fermi_velocity_1e5_m_per_s": 3.94, "resistivity_times_mean_free_path_1e-16_ohm_m2": 14.1, "lowest_plasma_frequency_eV": 3.8, "highest_plasma_frequency_eV": 4.93, "resistivity_times_mean_free_path_along_best_axis_1e-16_ohm_m2": 10.1, "resistivity_times_mean_free_path_along_worst_axis_1e-16_ohm_m2": 27.8, "spin_polarisation_of_current_percent": 49}, "structure": {"cell": {"a": 2.971, "b": 4.23, "c": 8.492}, "sites": [["Fe", "1a", 0, 0, 0], ["Fe", "2r", 0, 0.5, 0.2491], ["Rh", "1f", 0.5, 0.5, 0], ["Rh", "1h", 0.5, 0.5, 0.5], ["Rh", "2s", 0.5, 0, 0.252], ["Al", "1c", 0, 0, 0.5]], "relaxed_in": "r²SCAN", "starting_structure": "a calculated one from the Alexandria database"}, "ground_state": {"method": "r²SCAN", "program": "dft", "energy_above_hull_meV_per_atom": 14, "magnetic_order": "ferromagnetic"}, "notes_on_the_results": {"notes": ["The plasma frequency is 4.93 eV along a, 4.30 along b and 3.80 along c, with a root mean square of 4.37.", "The resistivity times λ is 10.1 × 10⁻¹⁶ Ω m² along a, 12.8 along b and 27.8 along c, with a harmonic mean of 14.1.", "The mean plasma frequency is 3.76 eV for the majority spin and 2.21 eV for the minority spin, which add in squares. In these sums the two spins have 0.08 and 0.55 states per eV and atom, with root-mean-square velocities of 9.71 and 2.13 × 10⁵ m/s. With one relaxation time, the current's spin polarisation is 49%, in favour of the majority spin.", "The remaining notes are on the crystal's structure and ground state.", "The ground state leaves out spin–orbit coupling, which is strong on Rh, and can change or remove the moments, and with them the order and any gap."]}, "run_times": {"this_property": ["r²SCAN single point with band energies, 3 runs (8 atoms, 840 k-points, spin-polarised): from 18 s (bands at 336 k-points) to 22 s (bands at 320 k-points) on 16 vCPUs (AMD EPYC), summing to 59 s.", "BoltzTraP2, band interpolation and Boltzmann transport, 2 runs (8 atoms): 60 s (16 bands, 130 irreducible k-points) and 61 s (17 bands, 336 irreducible k-points) on 4 vCPUs (AMD EPYC).", "Together these used 24 vCPU-minutes."]}}